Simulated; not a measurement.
{"series": "recombinative desorption, as the crystal changes (reaction: Cl* + H* → HCl(g); face: (001)-2×1; cover of the other sites: none; site: neighbouring atoms of two dimers in one row; strain: strained by −1.5% in its plane)", "what_changes": "the crystal", "about": "These values are gathered from the members' own records, and the series may have further members that aren't given here. A pair of members is compared in the methods that have both. The methods disagree on it if two put it in opposite orders, each by more than any stated margin, and it's otherwise too close to tell if one is within that margin. Signs are counted likewise. A percentage is null where the mean size is within the margin. Agreement between methods doesn't show that they're right.", "quantities": [{"quantity": "the reaction energy, in eV", "methods_and_checks": ["Plane-wave PAW DFT on slabs in the DFT code, with no zero-point terms. A learned potential proposed the structures, r²SCAN+rVV10 converged them, and any other method is a single point on those. This sort of step missed our check against measurements. Against 6 measured barriers to the desorption of H₂ from Si, Ge and diamond, and of HCl and HBr from Ge, with zero-point terms added and the lowest of our mechanisms for each, r²SCAN+rVV10 was off by 0.33 eV on average (15% of their mean size), and too high in 4. On the same structures the error was 0.34 eV (15%) in HSE06-D3(BJ), 0.43 eV (19%) in rev-vdW-DF2, 0.49 eV (21%) in RPBE. Of 8 differences over 0.3 eV between those cases, r²SCAN+rVV10 had the right sign in 8, and was off by 0.63 eV (39%) on average. Most of the references rest on desorption peaks with an assumed prefactor, and are uncertain by about 15%. The largest misses, on diamond, are each for one mechanism. RPBE has no dispersion term, so can put a state that dispersion binds, as it does a large adsorbed molecule, far too high. The methods' agreement is therefore also counted without it."], "members": [{"member": "Ge, at neighbouring atoms of two dimers in one row (Ge–Cl and Ge–H)", "r²SCAN+rVV10": 1.75, "HSE06-D3(BJ)": 1.69, "rev-vdW-DF2": 1.42, "RPBE": 1.08}, {"member": "Si, at neighbouring atoms of two dimers in one row (Si–Cl and Si–H)", "note": "Its own record lists a doubt.", "r²SCAN+rVV10": 2.72, "HSE06-D3(BJ)": 2.6, "rev-vdW-DF2": 2.27, "RPBE": 1.94}], "agreement": {"margin": 0.03, "all methods but RPBE": {"on_each_member's_sign": {"agree": 2, "disagree": 0}, "on_each_pair's_order": {"agree": 1, "disagree": 0}}, "all methods": {"on_each_member's_sign": {"agree": 2, "disagree": 0}, "on_each_pair's_order": {"agree": 1, "disagree": 0}}, "HSE06-D3(BJ) against r²SCAN+rVV10": {"on_each_member's_sign": {"agree": 2, "disagree": 0}, "on_each_pair's_order": {"agree": 1, "disagree": 0}, "mean_difference": -0.09, "mean_absolute_difference_as_percent_of_the_mean_size": 4.0, "mean_absolute_difference_in_changes_between_members_as_percent_of_their_mean_size": 6.2}, "rev-vdW-DF2 against r²SCAN+rVV10": {"on_each_member's_sign": {"agree": 2, "disagree": 0}, "on_each_pair's_order": {"agree": 1, "disagree": 0}, "mean_difference": -0.39, "mean_absolute_difference_as_percent_of_the_mean_size": 17.4, "mean_absolute_difference_in_changes_between_members_as_percent_of_their_mean_size": 12.4}, "RPBE against r²SCAN+rVV10": {"on_each_member's_sign": {"agree": 2, "disagree": 0}, "on_each_pair's_order": {"agree": 1, "disagree": 0}, "mean_difference": -0.725, "mean_absolute_difference_as_percent_of_the_mean_size": 32.4, "mean_absolute_difference_in_changes_between_members_as_percent_of_their_mean_size": 11.3}}}]}